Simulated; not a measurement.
{"formula": "Y5Ni2Au", "space_group": "I4/mcm", "property": "electric field gradients and quadrupole couplings", "method": {"name": "r²SCAN", "program": "our DFT code", "known_error": "In our tests on 74 crystals, none a known magnet or with a U, 83 quadrupole couplings lay typically 10% from the measured ones, but small ones can be far off, and in four salts with nearly degenerate d orbitals Fe's Mössbauer splittings were mostly 1.6 to 3 times too large."}, "notes": ["The gradients are for atoms at rest. Vzz is the tensor's principal value of largest size. A coupling is the size of eQVzz/h, for the isotope's tabulated quadrupole moment Q (Stone, IAEA, INDC(NDS)-0833, 2021). A site's number counts its element's sites in the structure's order. The gradients are calculated with harder PAW data than usual, which can change the gradients at elements other than Au by about a tenth.", "Spin–orbit coupling is left out, which can move the gradients at and beside Au. In our tests it moved some heavy elements' by next to nothing, and Bi's in Bi₂Se₃ by over half.", "The gradient at Ni is less sure than the known error says. In our repeats of gradients over 0.3 × 10²¹ V/m² that passed our other checks, our DFT code's and VASP's sizes differed by over a quarter at 17 of 48 sites of Ni and 12 of 44 of Ir, against 4% of all others.", "The gradients are those of the magnetic state, whose order, uneven filling of the orbitals or slight distortion can give a site a gradient or an asymmetry that the structure's symmetry forbids. Where it makes a site's atoms differ, the largest is given. An NQR line leaves out the hyperfine field of that order, which would split it."], "caution": "Some of these results are doubtful; see the notes after them.", "structure": {"cell": {"a": 7.603, "c": 13.032}, "sites": [["Y", "4c", 0, 0, 0], ["Y", "16l", 0.1632, 0.6632, 0.1384], ["Ni", "8h", 0.3752, 0.8752, 0], ["Au", "4a", 0, 0, 0.25]], "relaxed_in": "r²SCAN", "starting_structure": "a calculated one from the Alexandria database"}, "values": {"sites": {"Y1": {"Vzz_1e21_V_per_m2": 2.3, "asymmetry": 0.0}, "Y2": {"Vzz_1e21_V_per_m2": -2.47, "asymmetry": 0.28}, "Ni": {"Vzz_1e21_V_per_m2": -4.02, "asymmetry": 0.34, "isotope": "61Ni", "quadrupole_coupling_size_MHz": 15.7, "highest_NQR_line_MHz": 8.01}}}, "ground_state": {"method": "r²SCAN", "program": "our DFT code", "energy_above_hull_meV_per_atom": 29, "magnetic_order": "ferromagnetic", "kind_of_order_is_decided_in_this_method": false}, "notes_on_the_results": {"notes": ["By Löwdin's projections, Au's d orbitals hold 9.57 electrons, and dxy + dx²−y² − (dxz + dyz)/2 − dz² is 0.00, with z along the axis of Vzz. These counts move charge from anions to cations, so they compare only between sites with like neighbours, and to about 0.03 electron. A positive imbalance makes Vzz more positive, but uneven p orbitals, which aren't counted, often outweigh it.", "At Y1, Y2 and Ni, a coarser mesh of k-points may change the gradient by up to a quarter, or by 0.04 × 10²¹ V/m² where it is small.", "The remaining notes are on the crystal's structure and ground state.", "DFT often gives a metal weak moments that the real one lacks, so this one's may not be real."]}, "run_times": {"this_property": ["Our DFT code, r²SCAN single point with electric field gradients, 2 runs (16 atoms, spin-polarised, 800 eV cutoff): 1.8 min (245 k-points) and 3.3 min (600 k-points) on 16 vCPUs (AMD EPYC).", "Our DFT code, r²SCAN single point (16 atoms, 245 k-points, spin-polarised): 38 s on 16 vCPUs (AMD EPYC).", "Together these used 91 vCPU-minutes."]}}